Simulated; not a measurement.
{"molecule": "Mo(PhEt)2", "what": "How bis(ethylbenzene)molybdenum ionises, takes up an electron and breaks into ions, in the gas", "formula": "C16H20Mo", "ligands": {"PhEt": "ethylbenzene"}, "about": "Each species is calculated as one molecule in vacuum, in its lowest form found. Molecules are chosen to fill series, and some have never been made.", "series": ["The ions of MoL2 (L neutral), in the gas", "The ions of Mo(PhEt)₂₋ₙ(CO)ₙ, in the gas", "Ions by the loss of L from MoL2 (L neutral), in the gas"], "method": {"program": "PySCF 2.15.1, with density fitting. Our own code converges most of its orbitals, by direct minimisation, moves the atoms, and does some of its sums in a faster order.", "structures": "Relaxed in ωB97X-D3(BJ) and def2-TZVP (def2-SVP on C and H past 12 atoms), with core potentials beyond Kr, and with diffuse s and p functions for an anion. Differences of its forces gave the harmonic vibrations. Hirshfeld's charges and spins rest on spherical, spin-restricted Hartree–Fock atoms in their ground configurations, with fractional fillings.", "search": "A neutral's shapes, conformers and spins were searched with the learned potential OrbMol-v2, and then with DFT. Each ion was relaxed in its likely spins, first in def2-SVP, from the neutral's structure, from forms that the potential proposed and, with up to 8 atoms, from stretched and bent ones. It's the lowest form that any start reached, even if its bonds changed. Other isomers weren't searched for, and may lie lower.", "energies": "Differences of single points on those structures, with all electrons and scalar relativity (X2C), in x2c-TZVPPall with diffuse s, p and d functions (on H, x2c-TZVPall with a diffuse s). Each electronic state is the lowest found in ωB97X-D3(BJ), and the other methods start from it. Open shells are unrestricted, and so is a singlet where that was found to lower it. The main method is ωB97M-V, whose VV10 term is added after convergence, and B2GP-PLYP is a double hybrid. Each species has the spin that is lowest in ωB97M-V, unless all three other functionals put another lower. PBE0, and r²SCAN more so, tend to spread a hole or an extra electron too widely, which makes such ions too stable. An anion counts only if it holds its electron, in ωB97M-V and at its own structure, since the energy of one that doesn't depends on the basis.", "shared_terms": "Every method's value includes the same spin–orbit shift, from two-component X2C with Boettger's screening, in a split-valence basis, with 30% exact and 70% non-collinear Slater exchange, whose spin part is scaled where a transition metal's spin would otherwise change. In tests that scaling itself lowered a state by up to 0.14 eV (2% of an ionisation energy), and which states had it isn't recorded. The shift can also miss much of a degenerate level's lowering, which matters most in small radicals of heavy metals. Adiabatic values and thresholds are for 0 K, with the same unscaled zero-point energies. Vertical ones have none. An affinity is positive where the anion lies below the neutral.", "neutrals_whose_search_was_refined_in_PBE0-D3(BJ)_in_dft": ["Mo(PhEt)2", "Mo(PhEt)", "PhEt"]}, "checks_against_measurements": ["On 24 measured vertical ionisation energies of transition metals' compounds (d⁰ and d¹⁰ halides and oxides, metallocenes and two carbonyls), ωB97M-V is off by a mean of 0.22 eV (2.3%), which passes the limit of 5% that was set beforehand, as do its trends. It had no case like this one, so this counts as unchecked.", "On 23 measured adiabatic ionisation energies of transition metals' compounds (small oxides, carbonyls, Cp compounds and three monofluorides), ωB97M-V is off by a mean of 0.22 eV (2.9%), which passes the limit of 5% that was set beforehand, as do its trends. It had no case like this one, so this counts as unchecked.", "On 16 measured thresholds of dissociative ionisation (of halomethanes, three hydrides and three carbonyls), ωB97M-V is off by a mean of 0.25 eV (2.1%), which passes the limit of 3% that was set beforehand, as do its trends. It had no case like this one, so this counts as unchecked.", "Vertical affinities and the other thresholds have no check of their own."], "check_of_the_search": "120 of these molecules, of up to 25 atoms, were drawn at random and calculated again from other starts, with twice the search. Of 63 main-group ones, 59 kept their ionisation energies and adiabatic affinity within 0.05 eV (about 0.5% of an ionisation energy), and in 1 a value changed by over 0.2 eV or only one search found the ion. Of 57 with a transition metal, 54 kept their ionisation energies and adiabatic affinity within 0.05 eV (about 0.5% of an ionisation energy), and in none a value changed by over 0.2 eV or only one search found the ion.", "check_in_a_second_code": "Psi4 1.11 repeated ωB97M-V's single points for 56 small molecules drawn at random, from its own first guess and with no search for the electronic state. Of 99 adiabatic ionisation energies and affinities, 88 agree within 0.02 eV (about 0.2% of an ionisation energy, or 1% of an affinity), and 9 differ by over 0.1 eV. In 8 of those Psi4's total energies are the higher, as they would be if it stopped in a higher state. The median difference is 0.3 meV. ", "ionisation": {"vertical_ionisation_energy": {"eV": {"ωB97M-V": 5.09, "PBE0-D3(BJ)": 5.09, "r²SCAN-D4": 5.12, "B2GP-PLYP-D3(BJ)": 5.31}, "agreement": "They agree on its sign, and span 0.22 eV (4% of ωB97M-V's).", "of_which_eV": {"spin–orbit": 0.0}}, "adiabatic_ionisation_energy": {"eV": {"ωB97M-V": 5.11, "PBE0-D3(BJ)": 5.13, "r²SCAN-D4": 5.15, "B2GP-PLYP-D3(BJ)": 5.34}, "agreement": "They agree on its sign, and span 0.23 eV (5% of ωB97M-V's).", "of_which_eV": {"zero-point": 0.05, "spin–orbit": 0.0}}, "the_ion's_relaxation_from_the_neutral's_structure_in_ωB97M-V_eV": -0.03, "the_orbital_that_is_emptied_in_ωB97M-V": {"percent_on": {"Mo 4d": 84, "H 1s": 4, "Mo 5s": 4}, "rms_radius_Å": 1.6, "without_that_electron_it_is_a": "doublet"}}, "attachment": {"notes": ["At the neutral's structure, Mo(PhEt)2⁻ isn't bound in these calculations, so no vertical affinity is given.", "No form of Mo(PhEt)2⁻ was found that holds its electron and lies less than 1 eV above Mo(PhEt)2, in ωB97X-D3(BJ) and without zero-point energy."]}, "breaking": {"a_threshold_is": "The least energy that an electron has to bring, for two parts at rest in their lowest forms. An ion can appear later than that, since no barrier or rate of breaking is calculated, and attachment happens only at the molecule's resonances, which aren't calculated either. A negative threshold means that the step gives out energy. To break a bond into neutrals or an ion pair, an electron usually has to excite the molecule first, which can take several eV more than the energy given. Only the breaks that are listed were calculated, and another, such as one within a ligand or the loss of H2 or HX, may need less.", "breaks": [{"parts": [{"species": "Mo(PhEt)", "name": "(ethylbenzene)molybdenum", "spins": {"Mo(PhEt)": "singlet", "Mo(PhEt)⁺": "doublet", "Mo(PhEt)⁻": "doublet"}, "in_ωB97M-V_eV": {"adiabatic ionisation energy": 5.76, "adiabatic electron affinity": 0.38}}, {"species": "PhEt", "name": "ethylbenzene", "spins": {"PhEt": "singlet", "PhEt⁺": "doublet"}, "in_ωB97M-V_eV": {"adiabatic ionisation energy": 8.57}, "notes": ["No form of PhEt⁻ was found that holds its electron and lies less than 1 eV above PhEt, in ωB97X-D3(BJ) and without zero-point energy."]}], "thresholds": [{"bond dissociation energy at 0 K": "Mo(PhEt)2 → Mo(PhEt) + PhEt", "eV": {"ωB97M-V": 3.52, "PBE0-D3(BJ)": 3.64, "r²SCAN-D4": 3.68, "B2GP-PLYP-D3(BJ)": 3.99}, "agreement": "They agree on its sign, and span 0.47 eV (13% of ωB97M-V's).", "of_which_eV": {"zero-point": -0.06, "spin–orbit": -0.01}}, {"dissociative ionisation": "e⁻ + Mo(PhEt)2 → Mo(PhEt)⁺ + PhEt + 2 e⁻", "eV": {"ωB97M-V": 9.29, "PBE0-D3(BJ)": 9.31, "r²SCAN-D4": 9.33, "B2GP-PLYP-D3(BJ)": 9.78}, "agreement": "They agree on its sign, and span 0.49 eV (5% of ωB97M-V's).", "of_which_eV": {"zero-point": -0.04, "spin–orbit": 0.0}, "dissociation_energy_of_Mo(PhEt)2⁺_into_these_in_ωB97M-V_eV": 4.17}, {"dissociative ionisation": "e⁻ + Mo(PhEt)2 → Mo(PhEt) + PhEt⁺ + 2 e⁻", "eV": {"ωB97M-V": 12.09, "PBE0-D3(BJ)": 12.14, "r²SCAN-D4": 12.12, "B2GP-PLYP-D3(BJ)": 12.65}, "agreement": "They agree on its sign, and span 0.56 eV (5% of ωB97M-V's).", "of_which_eV": {"zero-point": -0.12, "spin–orbit": -0.01}, "dissociation_energy_of_Mo(PhEt)2⁺_into_these_in_ωB97M-V_eV": 6.98}, {"dissociative attachment": "e⁻ + Mo(PhEt)2 → Mo(PhEt)⁻ + PhEt", "eV": {"ωB97M-V": 3.14, "PBE0-D3(BJ)": 3.09, "r²SCAN-D4": 3.05, "B2GP-PLYP-D3(BJ)": 3.39}, "agreement": "They agree on its sign, and span 0.34 eV (11% of ωB97M-V's).", "of_which_eV": {"zero-point": -0.1, "spin–orbit": -0.01}}, {"ion pair": "e⁻ + Mo(PhEt)2 → Mo(PhEt)⁻ + PhEt⁺ + e⁻", "eV": {"ωB97M-V": 11.71, "PBE0-D3(BJ)": 11.6, "r²SCAN-D4": 11.49, "B2GP-PLYP-D3(BJ)": 12.06}, "agreement": "They agree on its sign, and span 0.57 eV (5% of ωB97M-V's).", "of_which_eV": {"zero-point": -0.16, "spin–orbit": -0.01}}]}], "notes": ["In ωB97M-V the lowest dissociative ionisation here is e⁻ + Mo(PhEt)2 → Mo(PhEt)⁺ + PhEt + 2 e⁻, at 9.29 eV. It's the lowest in the other methods too."]}, "structures": [{"species": "Mo(PhEt)2", "spin": "singlet", "in_ωB97X-D3(BJ)": {"parts": [{"part": "Mo", "count": 1, "Hirshfeld_charge_e": 0.24}, {"part": "PhEt", "count": 2, "distances_Å": {"Mo–C": [2.257, 2.258, 2.261, 2.262, 2.262, 2.264]}, "Hirshfeld_charge_e": -0.12}], "angles_degrees": {"PhEt–Mo–PhEt": [180]}, "zero_point_energy_eV": 8.686, "atoms_Å": "Mo 0.000 0.000 0.000; C 0.923 -3.123 3.460; C -0.009 -2.394 2.487; C 0.728 -1.401 1.623; C 0.919 -0.058 2.061; C 1.656 0.868 1.273; C 2.215 0.457 0.032; C 2.041 -0.883 -0.412; C 1.304 -1.803 0.382; H 0.369 -3.844 4.082; H 1.707 -3.673 2.916; H 1.426 -2.408 4.131; H -0.799 -1.867 3.045; H -0.520 -3.124 1.838; H 0.474 0.266 3.005; H 1.775 1.899 1.612; H 2.765 1.171 -0.584; H 2.458 -1.200 -1.370; H 1.155 -2.827 0.030; C -4.511 -1.423 0.424; C -3.027 -1.448 0.800; C -2.213 -0.476 -0.018; C -2.041 0.872 0.414; C -1.313 1.803 -0.376; C -0.750 1.394 -1.616; C -0.924 0.056 -2.064; C -1.653 -0.869 -1.268; H -5.090 -2.138 1.031; H -4.939 -0.420 0.578; H -4.652 -1.684 -0.637; H -2.619 -2.463 0.661; H -2.905 -1.208 1.869; H -2.457 1.184 1.375; H -1.172 2.826 -0.022; H -0.175 2.102 -2.216; H -0.483 -0.266 -3.010; H -1.769 -1.902 -1.606"}}, {"species": "Mo(PhEt)2⁺", "spin": "doublet", "⟨S²⟩_in_ωB97M-V": 0.76, "spins_relaxed": ["doublet", "quartet"], "starts_relaxed": {"by the learned potential": 36, "by DFT": 4}, "in_ωB97X-D3(BJ)": {"parts": [{"part": "Mo", "count": 1, "Hirshfeld_charge_e": 0.43, "Hirshfeld_spin": 0.85}, {"part": "PhEt", "count": 2, "distances_Å": {"Mo–C": [2.263, 2.263, 2.266, 2.267, 2.267, 2.277]}, "Hirshfeld_charge_e": 0.29, "Hirshfeld_spin": 0.08}], "angles_degrees": {"PhEt–Mo–PhEt": [179]}, "zero_point_energy_eV": 8.737, "atoms_Å": "Mo 0.000 0.000 0.000; C 0.938 -3.118 3.464; C -0.008 -2.401 2.494; C 0.732 -1.408 1.633; C 0.920 -0.062 2.067; C 1.657 0.865 1.281; C 2.221 0.456 0.042; C 2.048 -0.884 -0.401; C 1.309 -1.804 0.391; H 0.383 -3.839 4.083; H 1.721 -3.669 2.920; H 1.434 -2.402 4.137; H -0.797 -1.875 3.054; H -0.513 -3.134 1.845; H 0.460 0.268 3.001; H 1.760 1.899 1.613; H 2.758 1.174 -0.579; H 2.452 -1.196 -1.365; H 1.151 -2.822 0.029; C -4.516 -1.424 0.418; C -3.034 -1.458 0.810; C -2.225 -0.485 -0.012; C -2.051 0.865 0.413; C -1.328 1.796 -0.381; C -0.766 1.387 -1.621; C -0.938 0.048 -2.063; C -1.662 -0.878 -1.262; H -5.093 -2.137 1.026; H -4.944 -0.421 0.572; H -4.653 -1.691 -0.641; H -2.629 -2.472 0.671; H -2.919 -1.211 1.877; H -2.451 1.175 1.381; H -1.176 2.815 -0.021; H -0.182 2.091 -2.216; H -0.485 -0.281 -2.999; H -1.760 -1.914 -1.591"}}], "run_times": ["ωB97X-D3(BJ) relaxations of a neutral species, with its vibrations, and its single points in four functionals and with spin–orbit coupling, and its ions at that structure, its Hartree–Fock orbitals and its dipole in small fields, in PySCF (37 atoms): 4,560 s on 32 vCPUs (AMD EPYC).", "search over the ions' shapes, conformers and spins, with the learned potential OrbMol-v2, 3 runs (18 to 37 atoms): 123 to 709 s each on 4 vCPUs (AMD EPYC).", "ωB97X-D3(BJ) relaxations of a cation, with its vibrations, and its single points in four functionals and with spin–orbit coupling, in PySCF (37 atoms): 9,195 s on 32 vCPUs (AMD EPYC).", "ωB97X-D3(BJ) relaxations of an anion, in PySCF (37 atoms): 1,596 s on 32 vCPUs (AMD EPYC).", "ωB97X-D3(BJ) relaxations of a neutral species, with its vibrations, and its single points in four functionals and with spin–orbit coupling, and its ions at that structure, its Hartree–Fock orbitals and its dipole in small fields, in PySCF, 2 runs (18 to 19 atoms): 505 to 1,582 s each on 8 vCPUs (AMD EPYC).", "ωB97X-D3(BJ) relaxations of a cation, with its vibrations, and its single points in four functionals and with spin–orbit coupling, in PySCF, 2 runs (18 to 19 atoms): 676 to 2,904 s each on 8 vCPUs (AMD EPYC, Intel Xeon).", "ωB97X-D3(BJ) relaxations of an anion, with its vibrations, and its single points in four functionals and with spin–orbit coupling, in PySCF (19 atoms): 3,466 s on 8 vCPUs (Intel Xeon).", "ωB97X-D3(BJ) relaxations of an anion, in PySCF (18 atoms): 108 s on 8 vCPUs (AMD EPYC)."]}